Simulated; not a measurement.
{"formula": "MnCr2F8", "space_group": "I-42m", "property": "Bader charges", "method": {"name": "r²SCAN+U (U = 1.7 eV on Mn and 1 eV on Cr), with Bader's analysis of the density", "program": "our DFT code", "known_error": "In our tests on over 100 crystals, our DFT code's and VASP's mean charges of an element differed by 0.01 e in the median, and by about 0.3 e at most, in perchlorates, where our DFT code's match a calculation with all the electrons."}, "notes": ["A Bader charge is not an oxidation state: in a salt it's usually smaller, and in an alloy it also counts how the atoms share the space.", "Our own script averages the atoms' charges, and gives any maximum of the density on a bond between two like atoms of a non-metal or metalloid to those atoms.", "The remaining notes are on the crystal's structure and ground state.", "In our tests on five chlorides and bromides, the gap in r²SCAN with a U was up to 1.5 eV too narrow. We have tested no fluoride, whose gap may be several eV too narrow.", "r²SCAN+U can choose the wrong magnetic order, or give one to a crystal that really has none."], "caution": "The crystal's structure or ground state is in some doubt; see the notes after the results.", "structure": {"cell": {"a": 4.639, "c": 11.409}, "sites": [["Mn", "2a", 0, 0, 0], ["Cr", "4e", 0, 0, 0.3147], ["F", "8i", 0.2049, 0.2049, 0.1889], ["F", "8i", 0.2131, 0.2131, 0.4237]], "relaxed_in": "r²SCAN+U (U = 1.7 eV on Mn and 1 eV on Cr)", "starting_structure": "a calculated one from the Open Quantum Materials Database"}, "values": {"mean_charges_e": {"Mn": 1.72, "Cr": 2.09, "F": -0.74}, "mean_basin_volumes_Å3": {"Mn": 10.2, "Cr": 7.5, "F": 12.2}}, "ground_state": {"method": "r²SCAN+U", "program": "our DFT code", "energy_above_hull_meV_per_atom": 42, "magnetic_order": "ferromagnetic", "kind_of_order_is_decided_in_this_method": false}, "notes_on_the_results": {"notes": ["The remaining notes are on the crystal's structure and ground state.", "The magnetic order is undecided, since the lowest states are too close to rank with confidence.", "The gap depends on the order: in r²SCAN+U and on the same k-points, another state, with opposed spins and no net moment, has a gap that is 0.22 eV wider."]}, "run_times": {"this_property": ["Our DFT code, r²SCAN+U single point with Bader charges (11 atoms, 8×8×8 k-mesh, spin-polarised): 91 s on 4 vCPUs (AMD EPYC)."]}}